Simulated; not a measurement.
{"formula": "ScMnRu2C", "space_group": "P4/mmm", "property": "electric field gradients and quadrupole couplings", "method": {"name": "r²SCAN", "program": "dft", "known_error": "In our tests on 74 crystals, none a known magnet or with a U, 83 quadrupole couplings lay typically 10% from the measured ones, but small ones can be far off, and in four salts with nearly degenerate d orbitals Fe's Mössbauer splittings were mostly 1.6 to 3 times too large."}, "notes": ["The gradients are for atoms at rest. Vzz is the tensor's principal value of largest size. A coupling is the size of eQVzz/h, for the isotope's tabulated quadrupole moment Q (Stone, IAEA, INDC(NDS)-0833, 2021).", "The gradients are those of the magnetic state, whose order, uneven filling of the orbitals or slight distortion can give a site a gradient or an asymmetry that the structure's symmetry forbids. Where it makes a site's atoms differ, the largest is given. An NQR line leaves out the hyperfine field of that order, which would split it.", "The remaining notes are on the crystal's structure and ground state.", "r²SCAN can give a metal moments that are too large, or that the real one lacks, and can choose the wrong order."], "caution": "Some of these results are doubtful; see the notes after them.", "values": {"sites": {"Sc": {"Vzz_1e21_V_per_m2": -1.2, "asymmetry": 0.0, "Vzz_axis": "along c", "isotope": "45Sc", "quadrupole_coupling_size_MHz": 6.36, "highest_NQR_line_MHz": 1.36}, "Mn": {"Vzz_1e21_V_per_m2": -9.64, "asymmetry": 0.0, "isotope": "55Mn", "quadrupole_coupling_size_MHz": 76.9, "highest_NQR_line_MHz": 23.1}, "Ru": {"Vzz_1e21_V_per_m2": -6.35, "asymmetry": 0.39, "isotope": "101Ru", "quadrupole_coupling_size_MHz": 70.6, "highest_NQR_line_MHz": 20.6}, "C": {"Vzz_1e21_V_per_m2": -0.4, "asymmetry": 0.0}}}, "structure": {"cell": {"a": 4.117, "c": 3.886}, "sites": [["Sc", "1a", 0, 0, 0], ["Mn", "1c", 0.5, 0.5, 0], ["Ru", "2e", 0, 0.5, 0.5], ["C", "1d", 0.5, 0.5, 0.5]], "relaxed_in": "r²SCAN", "starting_structure": "a calculated one from the Alexandria database"}, "ground_state": {"method": "r²SCAN", "program": "dft", "energy_above_hull_meV_per_atom": 15, "magnetic_order": "antiferromagnetic"}, "notes_on_the_results": {"notes": ["At Mn, Ru and C, a coarser mesh of k-points may change the gradient by up to a quarter, or by 0.04 × 10²¹ V/m² where it is small."]}, "run_times": {"this_property": ["r²SCAN single point with electric field gradients, 2 runs (10 atoms, spin-polarised): 33 s (1,408 k-points) and 78 s (2,940 k-points) on 16 vCPUs (AMD EPYC)."]}}